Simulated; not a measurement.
{"formula": "InAlP2", "space_group": "P-4m2", "property": "a dopant's or impurity's charge states, levels and formation energy", "of": {"defect": "Ir on Al's site"}, "series": ["Guests on Al's site in InAlP2 (P-4m2)", "Ir on Al's site in different crystals"], "results": {"r²SCAN": {"method": {"name": "r²SCAN supercell at one k-point, searched from several starting structures in PBEsol, corrected for its size, and set against HSE06's band edges, with the energies of the states that are stable or nearly so from a larger supercell of 96 atoms", "program": "VASP 6.6.1 for the supercells and the alignment of the band edges, and our DFT code for the host's permittivities, gap in HSE06 and competing phases, with our own scripts for the search, the relaxations and the size correction", "known_error": "As it's run here, against 33 measured levels of 4d and 5d metals on a site (21 in Si or Ge), this method was 0.18 eV off on average, or 14% of the gap (35% at worst), and mostly too high, where guessing mid-gap is 26% off. Any that it didn't find in the gap (5) count as at its edge. That passed our mark. The tests of the method as it's run here weren't blind: the calculation, and our rules for which values count, were refined after results on those cases had been seen, though nothing was fitted to them. Formation energies were checked only for 8 interstitial 3d metals in Si, and were 0.43 eV (16%) from measured ones on average, and mostly too low.", "formation_energies": "They are VASP's, all shifted by under 0.01 eV, which is our DFT code's difference from it on single points at a charge of 0, each with its own elements. That is because VASP's PAW files here are lighter."}, "values": {"host_band_gap_in_HSE06_eV": 2.27, "stable_charges": [2, 1, 0, -1, -2], "transition_levels": [{"charges": "+2/+1", "above_valence_band_eV": 0.28, "below_conduction_band_eV": 1.99}, {"charges": "+1/0", "above_valence_band_eV": 0.74, "below_conduction_band_eV": 1.53}, {"charges": "0/-1", "above_valence_band_eV": 1.32, "below_conduction_band_eV": 0.95}, {"charges": "-1/-2", "above_valence_band_eV": 2.06, "below_conduction_band_eV": 0.21}], "formation_energy_with_fermi_level_at_valence_band_top_eV": {"+3": 2.56, "+2": 1.74, "+1": 2.02, "0": 2.75, "-1": 4.07, "-2": 6.13, "-3": 8.86}, "formation_energy_with_fermi_level_in_mid_gap_eV": 2.75, "growth_for_these_energies": {"favours_the_defect": "most", "chemical_potentials_from_elements_at_0_K_eV": {"Ir": -1.21, "Al": -0.86}, "in_equilibrium_with": ["the phases into which the crystal would decompose, in its place", "solid AlP from the Materials Project", "solid IrP₂ from the Materials Project", "solid IrAl from the Materials Project"]}, "unpaired_electrons": {"+2": 0, "+1": 1, "0": null, "-1": null, "-2": null}, "capture_of_a_carrier": {"charge_before": -1, "captures": "hole", "zero_phonon_line_eV": 1.32, "relaxation_energy_eV": 0.17, "mean_phonon_energy_meV": 36, "huang_rhys_factor": 4.7, "classical_barrier_to_nonradiative_capture_eV": 1.94, "emission_peak_if_radiative_eV": 1.15, "emission_width_at_300_K_eV": 0.24}}, "bader_charges": {"method": "Bader's partition of r²SCAN's density in our DFT code, on VASP's structures and spins, in units of e. They are usually much smaller than formal charges.", "by_the_cell's_charge": {"+2": {"guest": -0.15, "atom_that_it_replaces": 2.2, "nearest_neighbours": [{"element": "P", "count": 4, "mean_charge": -0.79, "in_the_perfect_crystal": -1.58}]}, "+1": {"guest": -0.12, "atom_that_it_replaces": 2.2, "nearest_neighbours": [{"element": "P", "count": 4, "mean_charge": -0.89, "in_the_perfect_crystal": -1.58}]}, "0": {"guest": -0.15, "atom_that_it_replaces": 2.2, "nearest_neighbours": [{"element": "P", "count": 4, "mean_charge": -0.95, "in_the_perfect_crystal": -1.58}]}, "−1": {"guest": -0.19, "atom_that_it_replaces": 2.2, "nearest_neighbours": [{"element": "P", "count": 4, "mean_charge": -1.04, "in_the_perfect_crystal": -1.58}]}, "−2": {"guest": -0.28, "atom_that_it_replaces": 2.2, "nearest_neighbours": [{"element": "P", "count": 4, "mean_charge": -1.09, "in_the_perfect_crystal": -1.58}]}}}, "second_code": {"method": "Our DFT code repeated the stable states in r²SCAN as single points on VASP's structures and spins, with its own PAW files and its own energies of the elements. It then searched each for a lower electronic state, with the spin free and the atoms held. The structures, the band edges, any change in a larger supercell and any hydrogen-like estimate are taken from the first calculation, so those aren't checked.", "levels_above_valence_band": {"(+2/+1)": {"VASP_eV": 0.28, "dft_eV": 0.29, "difference_as_percent_of_the_gap": 0.5}, "(+1/0)": {"VASP_eV": 0.74, "dft_eV": 0.74, "difference_as_percent_of_the_gap": 0.2}, "(0/−1)": {"VASP_eV": 1.32, "dft_eV": 1.32, "difference_as_percent_of_the_gap": 0.2}, "(−1/−2)": {"VASP_eV": 2.06, "dft_eV": 2.05, "difference_as_percent_of_the_gap": -0.4}}, "formation_energy_from_the_elements_in_mid_gap": {"VASP_eV": 2.4, "dft_eV": 2.4, "difference_as_percent": -0.1}, "search_by_charge": {"+2": "It found no state more than 0.05 eV lower.", "+1": "It found no state more than 0.05 eV lower.", "0": "It found no state more than 0.05 eV lower.", "−1": "It found no state more than 0.05 eV lower.", "−2": "It found no state more than 0.05 eV lower."}}, "g0w0": {"method": "Our DFT code ran G₀W₀ from r²SCAN, without spin–orbit coupling, on the host's own cell, with a k-mesh of 4×4×3, and on the defect's closed shells, with the supercell's 48 sites and one k-point. A closed shell's quasiparticle gives the level with the atoms held, and our own code corrects that for the cell's size, taking its charge as a point. VASP's energy of the relaxation that follows is added where an electron leaves, and subtracted where one arrives. A level that takes several electrons at once is the mean of its steps. These levels weren't converged in the cell's size or checked against measurements, and a d or f level can depend strongly on the functional from which G₀W₀ starts.", "host's_gap_eV": 2.49, "levels": {"(+2/+1)": {"r²SCAN's_level_as_percent_of_HSE06's_gap": 12, "G₀W₀'s_level_above_its_valence_band_eV": 0.26, "as_percent_of_its_gap": 11, "steps": [{"from_charge": 2, "to_charge": 1, "G₀W₀'s_level_with_the_atoms_held_eV": 0.5, "r²SCAN's_relaxation_energy_eV": 0.19, "change_in_a_larger_supercell_eV": -0.05}]}, "(+1/0)": {"r²SCAN's_level_as_percent_of_HSE06's_gap": 33, "G₀W₀'s_level_above_its_valence_band_eV": 0.8, "as_percent_of_its_gap": 32, "steps": [{"from_charge": 0, "to_charge": 1, "G₀W₀'s_level_with_the_atoms_held_eV": 0.66, "r²SCAN's_relaxation_energy_eV": 0.2, "change_in_a_larger_supercell_eV": -0.05}]}, "(0/−1)": {"r²SCAN's_level_as_percent_of_HSE06's_gap": 58, "G₀W₀'s_level_above_its_valence_band_eV": 1.38, "as_percent_of_its_gap": 55, "steps": [{"from_charge": 0, "to_charge": -1, "G₀W₀'s_level_with_the_atoms_held_eV": 1.62, "r²SCAN's_relaxation_energy_eV": 0.17, "change_in_a_larger_supercell_eV": -0.07}]}}}}, "HSE06": {"method": {"name": "HSE06 supercell at one k-point, with the atoms relaxed from where r²SCAN left them after a search in PBEsol, and corrected for its size, with r²SCAN's changes of energy in a larger supercell of 96 atoms", "program": "Our DFT code, after the semilocal runs in VASP 6.6.1, with our own scripts for the search, the relaxations and the size correction", "known_error": "As it's run here, against 33 measured levels of 4d and 5d metals on a site (21 in Si or Ge), this method was 0.12 eV off on average, or 10% of the gap (32% at worst), and mostly too high, where guessing mid-gap is 26% off. Any that it didn't find in the gap (6) count as at its edge. That passed our mark. The tests of the method as it's run here weren't blind: the calculation, and our rules for which values count, were refined after results on those cases had been seen, though nothing was fitted to them."}, "values": {"host_band_gap_eV": 2.27, "stable_charges": [2, 1, 0, -1, -2], "transition_levels": [{"charges": "+2/+1", "above_valence_band_eV": 0.16, "below_conduction_band_eV": 2.1}, {"charges": "+1/0", "above_valence_band_eV": 0.6, "below_conduction_band_eV": 1.66}, {"charges": "0/-1", "above_valence_band_eV": 1.26, "below_conduction_band_eV": 1.01}, {"charges": "-1/-2", "above_valence_band_eV": 2.05, "below_conduction_band_eV": 0.21}], "capture_of_a_carrier": {"charge_before": -1, "captures": "hole", "zero_phonon_line_eV": 1.26, "relaxation_energy_eV": 0.19, "mean_phonon_energy_meV": 36, "huang_rhys_factor": 5.4, "classical_barrier_to_nonradiative_capture_eV": 1.46, "emission_peak_if_radiative_eV": 1.06, "emission_width_at_300_K_eV": 0.25}}}, "DD-RSH-CAM": {"method": {"name": "DD-RSH-CAM supercell at one k-point, with the atoms relaxed from where r²SCAN left them after a search in PBEsol, and corrected for its size, with r²SCAN's changes of energy in a larger supercell of 96 atoms", "program": "Our DFT code, after the semilocal runs in VASP 6.6.1, with our own scripts for the search, the relaxations and the size correction", "known_error": "As it's run here, against 31 measured levels of 4d and 5d metals on a site (21 in Si or Ge), this method was 0.17 eV off on average, or 13% of the gap (32% at worst), and mostly too high, where guessing mid-gap is 25% off. Any that it didn't find in the gap (6) count as at its edge. That passed our mark. It gave no value for 2 more. The tests of the method as it's run here weren't blind: the calculation, and our rules for which values count, were refined after results on those cases had been seen, though nothing was fitted to them."}, "values": {"host_band_gap_eV": 2.38, "stable_charges": [2, 1, 0, -1, -2], "transition_levels": [{"charges": "+2/+1", "above_valence_band_eV": 0.22, "below_conduction_band_eV": 2.15}, {"charges": "+1/0", "above_valence_band_eV": 0.66, "below_conduction_band_eV": 1.72}, {"charges": "0/-1", "above_valence_band_eV": 1.32, "below_conduction_band_eV": 1.05}, {"charges": "-1/-2", "above_valence_band_eV": 2.11, "below_conduction_band_eV": 0.27}], "capture_of_a_carrier": {"charge_before": -1, "captures": "hole", "zero_phonon_line_eV": 1.32, "relaxation_energy_eV": 0.2, "mean_phonon_energy_meV": 37, "huang_rhys_factor": 5.5, "classical_barrier_to_nonradiative_capture_eV": 1.55, "emission_peak_if_radiative_eV": 1.12, "emission_width_at_300_K_eV": 0.26}}}}, "agreement": "The functionals r²SCAN, HSE06 and DD-RSH-CAM agree that this defect can turn positive (a donor level) or negative (an acceptor level), and that it is stable at a charge of +2, +1, 0, −1 and −2. A level counts here however deep it is, and needn't dope the crystal. Of the levels that can be compared, (+1/0) differs most: r²SCAN, HSE06 and DD-RSH-CAM put it 33%, 26% and 28% of the way up their gaps, and differ by 7% of the gap. These results aren't independent: the hybrids start from r²SCAN's structures and spins, or from each other's, and try no other charge, and r²SCAN takes HSE06's band edges.", "formation_energy_from_the_elements_in_mid_gap": {"about": "The guest comes from its element at 0 K, and any atom that it replaces returns to its own, so no compound limits their chemical potentials. The Fermi level is in the middle of HSE06's gap, and each method has its own lowest charge there. The elements have r²SCAN's structures and magnetic orders in each method, but for weak moments and moves worth under 0.05 eV, and any change that r²SCAN found in a larger supercell is added in each. Unless it's noted otherwise, the r²SCAN and rev-vdW-DF2 values are VASP's, shifted by our DFT code's difference from it on single points in r²SCAN. The HSE06 value comes from the same code and supercells as its levels, with no dispersion forces. The rev-vdW-DF2 value comes from single points in VASP on r²SCAN's structures and spins, at each charge within 0.5 eV of the lowest in r²SCAN. HSE06's and rev-vdW-DF2's formation energies haven't been checked against measurements. HSE06's value rests on elemental Ir, and a hybrid is poorly suited to a metal with partly filled d bands.", "r²SCAN": {"program": "VASP, shifted towards our DFT code", "charge": 0, "energy_eV": 2.4}, "HSE06": {"program": "our DFT code", "charge": 0, "energy_eV": 2.33, "by_charge_with_fermi_level_at_valence_band_top_eV": {"+2": 1.57, "+1": 1.73, "0": 2.33, "−1": 3.59, "−2": 5.65}}, "rev-vdW-DF2": {"program": "VASP, shifted towards our DFT code", "charge": 0, "energy_eV": 2.37}, "agreement": {"on_the_sign": "they agree", "spread_eV": 0.07, "spread_as_percent_of_the_mean_size": 3}}, "explaining_quantities": {"about": "These are for the first supercell, and the charges that came out stable, except those whose energy is only an estimate. Each functional relaxes from the last one's structure, and stops once it's predicted to gain under 8 meV more (16 in r²SCAN, after its first step), so distances may be a few hundredths of an Å off its own minimum, or still the last one's. One k-point can split bonds that should be equal, by as much as 6% for a soft centre in a narrow gap, and so a splitting of that size doesn't show a real distortion. A guest's move off its site may be false too. Orbitals are Kohn–Sham ones at the supercell's one k-point, which misses the band edges, and count from that functional's own valence-band top with no correction for the cell's charge, so they aren't transition levels. The nearest atoms needn't all be bonded.", "host_band_edges_on_r²SCAN's_structure_with_the_mean_potentials_aligned": {"r²SCAN": {"valence_band_top_eV": 0.0, "conduction_band_bottom_eV": 1.92}, "HSE06": {"valence_band_top_eV": -0.27, "conduction_band_bottom_eV": 2.0}}, "host_static_permittivity_in_r²SCAN_principal_values": [10.9, 10.9, 11.0], "r²SCAN": {"moments_and_shares": "within VASP's atomic spheres", "nearest_atoms_of_the_replaced_atom_Å": {"P": [2.39, 2.39, 2.39, 2.39]}, "by_charge": {"+2": {"no_atom_moved_in_this_functional": true, "nearest_atoms_Å": {"P": [2.26, 2.26, 2.27, 2.27]}, "guest_off_its_site_Å": 0.01, "largest_move_of_a_host_atom_Å": 0.14, "the_cell's_moment_μB": 0, "highest_filled_orbital": {"eV": -0.27, "percent_on_the_guest": 17}, "lowest_empty_orbital": {"eV": 0.57, "percent_on_the_guest": 44}}, "+1": {"nearest_atoms_Å": {"P": [2.3, 2.3, 2.3, 2.31]}, "guest_off_its_site_Å": 0.09, "largest_move_of_a_host_atom_Å": 0.15, "the_cell's_moment_μB": 1, "moment_on_the_guest_μB": 0.34, "highest_filled_orbital": {"eV": 0.33, "percent_on_the_guest": 40}, "lowest_empty_orbital": {"eV": 0.81, "percent_on_the_guest": 50}}, "0": {"is_settled": false, "nearest_atoms_Å": {"P": [2.3, 2.31, 2.31, 2.31]}, "guest_off_its_site_Å": 0.22, "largest_move_of_a_host_atom_Å": 0.21, "the_cell's_moment_μB": 0, "highest_filled_orbital": {"eV": 0.55, "percent_on_the_guest": 46}, "lowest_empty_orbital": {"eV": 1.07, "percent_on_the_guest": 53}}, "-1": {"is_settled": false, "nearest_atoms_Å": {"P": [2.31, 2.32, 2.33, 2.33]}, "guest_off_its_site_Å": 0.17, "largest_move_of_a_host_atom_Å": 0.18, "the_cell's_moment_μB": 1, "moment_on_the_guest_μB": 0.43, "highest_filled_orbital": {"eV": 0.9, "percent_on_the_guest": 50}, "lowest_empty_orbital": {"eV": 1.45, "percent_on_the_guest": 48}}, "-2": {"is_settled": false, "nearest_atoms_Å": {"P": [2.32, 2.32, 2.33, 2.34]}, "guest_off_its_site_Å": 0.2, "largest_move_of_a_host_atom_Å": 0.17, "the_cell's_moment_μB": 2, "moment_on_the_guest_μB": 0.81, "highest_filled_orbital": {"eV": 1.28, "percent_on_the_guest": 49}, "lowest_empty_orbital": {"eV": 1.92, "percent_on_the_guest": 56}}}}, "HSE06": {"moments_and_shares": "Hirshfeld's and Voronoi's, in our DFT code", "nearest_atoms_of_the_replaced_atom_Å": {"P": [2.39, 2.39, 2.39, 2.39]}, "by_charge": {"+2": {"nearest_atoms_Å": {"P": [2.27, 2.27, 2.27, 2.27]}, "guest_off_its_site_Å": 0.0, "largest_move_of_a_host_atom_Å": 0.13, "the_cell's_moment_μB": 0, "highest_filled_orbital": {"eV": -0.32, "percent_on_the_guest": 8}, "lowest_empty_orbital": {"eV": 1.0, "percent_on_the_guest": 27}}, "+1": {"nearest_atoms_Å": {"P": [2.29, 2.29, 2.29, 2.3]}, "guest_off_its_site_Å": 0.11, "largest_move_of_a_host_atom_Å": 0.16, "the_cell's_moment_μB": 1, "moment_on_the_guest_μB": 0.37, "highest_filled_orbital": {"eV": 0.25, "percent_on_the_guest": 21}, "lowest_empty_orbital": {"eV": 1.18, "percent_on_the_guest": 30}}, "0": {"nearest_atoms_Å": {"P": [2.3, 2.3, 2.3, 2.31]}, "guest_off_its_site_Å": 0.24, "largest_move_of_a_host_atom_Å": 0.23, "the_cell's_moment_μB": 0, "highest_filled_orbital": {"eV": 0.43, "percent_on_the_guest": 25}, "lowest_empty_orbital": {"eV": 1.54, "percent_on_the_guest": 33}}, "-1": {"nearest_atoms_Å": {"P": [2.31, 2.32, 2.33, 2.33]}, "guest_off_its_site_Å": 0.2, "largest_move_of_a_host_atom_Å": 0.2, "the_cell's_moment_μB": 1, "moment_on_the_guest_μB": 0.49, "highest_filled_orbital": {"eV": 0.85, "percent_on_the_guest": 30}, "lowest_empty_orbital": {"eV": 1.92, "percent_on_the_guest": 30}}, "-2": {"nearest_atoms_Å": {"P": [2.31, 2.32, 2.34, 2.34]}, "guest_off_its_site_Å": 0.22, "largest_move_of_a_host_atom_Å": 0.18, "the_cell's_moment_μB": 2, "moment_on_the_guest_μB": 0.94, "highest_filled_orbital": {"eV": 1.29, "percent_on_the_guest": 31}, "lowest_empty_orbital": {"eV": 2.42, "percent_on_the_guest": 30}}}}, "DD-RSH-CAM": {"moments_and_shares": "Hirshfeld's and Voronoi's, in our DFT code", "nearest_atoms_of_the_replaced_atom_Å": {"P": [2.39, 2.39, 2.39, 2.39]}, "by_charge": {"+2": {"nearest_atoms_Å": {"P": [2.26, 2.26, 2.27, 2.27]}, "guest_off_its_site_Å": 0.0, "largest_move_of_a_host_atom_Å": 0.13, "the_cell's_moment_μB": 0, "highest_filled_orbital": {"eV": -0.33, "percent_on_the_guest": 6}, "lowest_empty_orbital": {"eV": 1.17, "percent_on_the_guest": 26}}, "+1": {"nearest_atoms_Å": {"P": [2.28, 2.28, 2.29, 2.29]}, "guest_off_its_site_Å": 0.11, "largest_move_of_a_host_atom_Å": 0.17, "the_cell's_moment_μB": 1, "moment_on_the_guest_μB": 0.39, "highest_filled_orbital": {"eV": 0.2, "percent_on_the_guest": 19}, "lowest_empty_orbital": {"eV": 1.36, "percent_on_the_guest": 29}}, "0": {"nearest_atoms_Å": {"P": [2.3, 2.3, 2.3, 2.3]}, "guest_off_its_site_Å": 0.25, "largest_move_of_a_host_atom_Å": 0.23, "the_cell's_moment_μB": 0, "highest_filled_orbital": {"eV": 0.36, "percent_on_the_guest": 22}, "lowest_empty_orbital": {"eV": 1.73, "percent_on_the_guest": 32}}, "-1": {"nearest_atoms_Å": {"P": [2.31, 2.31, 2.33, 2.33]}, "guest_off_its_site_Å": 0.22, "largest_move_of_a_host_atom_Å": 0.21, "the_cell's_moment_μB": 1, "moment_on_the_guest_μB": 0.52, "highest_filled_orbital": {"eV": 0.79, "percent_on_the_guest": 27}, "lowest_empty_orbital": {"eV": 2.08, "percent_on_the_guest": 29}}, "-2": {"nearest_atoms_Å": {"P": [2.31, 2.32, 2.34, 2.34]}, "guest_off_its_site_Å": 0.23, "largest_move_of_a_host_atom_Å": 0.18, "the_cell's_moment_μB": 2, "moment_on_the_guest_μB": 1.0, "highest_filled_orbital": {"eV": 1.23, "percent_on_the_guest": 29}, "lowest_empty_orbital": {"eV": 2.63, "percent_on_the_guest": 26}}}}}, "structure": {"host": {"relaxed_in": "r²SCAN", "relaxed_by": "our DFT code", "cell": {"a": 4.016, "c": 5.694}, "sites": [["In", "1a", 0, 0, 0], ["Al", "1c", 0.5, 0.5, 0.5], ["P", "2g", 0, 0.5, 0.2724]], "starting_structure": "a calculated one, made by putting other elements into a structure from the Materials Project or the Crystallography Open Database and relaxing it with the learned potential PET-OMat"}, "defect_in_r²SCAN": {"supercell_vectors_Å": [[-4.016, -8.033, -5.694], [4.016, -8.033, 5.694], [-8.033, 4.016, 5.694]], "the_16_nearest_atoms_from_the_guest_by_charge_Å": {"+2": [["P", 1.91, 0.0, -1.21], ["P", -0.02, -1.92, 1.21], ["P", -1.92, 0.01, -1.22], ["P", 0.0, 1.93, 1.21], ["In", 2.02, -1.99, 2.84], ["Al", -4.02, 0.0, 0.06], ["In", 2.03, 1.99, 2.84], ["In", 2.01, -2.03, -2.83], ["In", 1.99, 2.04, -2.84], ["In", -2.02, 1.98, 2.87], ["In", -1.97, -2.03, -2.87], ["Al", 4.03, -0.02, 0.06], ["In", -1.99, 2.04, -2.86], ["Al", -0.01, -4.04, -0.06], ["In", -2.04, -2.01, 2.85], ["Al", 0.02, 4.04, -0.06]], "+1": [["P", -0.02, -1.9, 1.29], ["P", 2.02, 0.01, -1.1], ["P", -0.01, 1.9, 1.29], ["P", -2.02, 0.01, -1.11], ["In", 2.01, -2.01, -2.72], ["In", -2.0, -2.01, -2.75], ["In", -2.0, 2.02, -2.75], ["In", 2.01, 2.03, -2.73], ["Al", 0.0, -4.02, 0.04], ["Al", 0.0, 4.02, 0.04], ["In", 2.01, -1.98, 2.9], ["In", 2.02, 1.98, 2.9], ["In", -2.01, 1.97, 2.92], ["In", -2.03, -1.99, 2.91], ["Al", -4.08, 0.0, 0.13], ["Al", 4.09, -0.01, 0.12]], "0, not settled": [["P", 2.11, 0.0, -0.92], ["P", 0.0, 1.86, 1.37], ["P", 0.01, -1.86, 1.37], ["P", -2.11, 0.01, -0.95], ["In", 2.02, -1.97, -2.56], ["In", 2.03, 1.99, -2.57], ["In", -2.02, -1.98, -2.59], ["In", -2.01, 1.99, -2.59], ["Al", 0.02, -3.99, 0.17], ["Al", -0.02, 4.0, 0.17], ["In", -1.99, 1.96, 3.0], ["In", -1.98, -1.98, 2.99], ["In", 2.0, 1.97, 2.98], ["In", 2.0, -1.98, 2.99], ["Al", -4.14, 0.0, 0.24], ["Al", 4.17, -0.01, 0.22]], "-1, not settled": [["P", 2.1, 0.0, -0.96], ["P", -2.1, 0.02, -0.98], ["P", -0.02, 1.94, 1.3], ["P", 0.0, -1.94, 1.3], ["In", 2.02, -1.97, -2.58], ["In", 2.03, 1.98, -2.58], ["In", -2.03, -1.95, -2.6], ["In", -2.02, 1.98, -2.61], ["Al", 0.01, -4.03, 0.16], ["Al", -0.04, 4.03, 0.16], ["In", 1.96, 2.0, 2.92], ["In", 1.97, -2.0, 2.92], ["In", -1.96, -2.0, 2.92], ["In", -1.97, 1.98, 2.93], ["Al", -4.13, 0.01, 0.18], ["Al", 4.15, -0.01, 0.17]], "-2, not settled": [["P", 2.08, 0.0, -1.01], ["P", -2.08, 0.0, -1.03], ["P", 0.01, -1.88, 1.38], ["P", 0.01, 1.89, 1.38], ["In", 2.03, 1.95, -2.59], ["In", 2.04, -1.96, -2.59], ["In", -2.04, -1.95, -2.6], ["In", -2.04, 1.96, -2.6], ["Al", 0.01, -3.96, 0.22], ["Al", -0.03, 3.97, 0.22], ["Al", -4.07, 0.0, 0.18], ["In", -1.94, 2.0, 2.98], ["In", -1.93, -2.0, 2.99], ["In", 1.95, -2.01, 2.99], ["Al", 4.09, 0.0, 0.19], ["In", 1.95, 2.03, 2.99]]}}}, "notes": {"on all the methods": ["Charges from +4 to −4 were calculated, in a supercell of 48 atoms whose images lie 10.6 Å apart. There, at one mean-value k-point, away from Γ, VASP relaxed 83 defect structures with PBEsol, and then, with r²SCAN, the best at each charge that the defect held. A relaxation stops, often at its first step in the second functional, once it is predicted to gain under 4 meV more in the first or 8 meV in the second (16 after its first step), and that gain is counted. One that runs out of steps may have up to 50 meV left. The size correction (after Kumagai and Oba) uses a static permittivity of 10.9 to 11.0 by axis. Of the structures in PBEsol, 48 began from random distortions, at charges of +2, +1, 0, −1, −2 and −3. Where PBEsol left other forms near the best there, the lowest few were relaxed in r²SCAN too. That stage found no clearly lower state that is counted.", "An electron that might trap itself beside it wasn't sought.", "Only the nearest neighbours are listed, so longer bonds may be left out.", "Every value leaves out spin–orbit coupling, which in r²SCAN narrows the host's gap by 0.05 eV (3%). It is strong in the 5d shell of Ir, so any level or spin that involves that shell is less sure.", "The host was relaxed with its symmetry kept. On a coarser k-mesh that both codes took, VASP's gap with the supercell's PAW files differs from our DFT code's in HSE06 by +0.003 eV (+0.1%), and in DD-RSH-CAM by +0.011 eV (+0.5%).", "DD-RSH-CAM's share of exact exchange comes from the electronic permittivity in r²SCAN, and wasn't made self-consistent. Fitted to the screening in the random-phase approximation on r²SCAN's bands, its inverse range is 1.22 Å⁻¹.", "The search can still miss a lower structure. In 91 settled defects of a random sample, twelve further random starting structures at each charge that they held lowered the least energy at some Fermi level by over 0.1 eV in 11, in r²SCAN's first supercell. The median of those falls was 0.4 eV (17% of the gap), and the largest 1.9 eV. Counting unstable charges too, 27 of 424 states fell by over 0.1 eV. This record's values include no such further random structures.", "To scale any error here, 0.1 eV is 4.4% of this crystal's gap in HSE06. The tests and other runs of ours that the methods' notes cite mostly used earlier builds of the programs."], "on r²SCAN": ["Aligned by the mean electrostatic potential, HSE06's valence-band top lies 0.27 eV below r²SCAN's, and its conduction-band bottom 0.08 eV above r²SCAN's, whose gap is 1.92 eV with the supercell's settings. Unless it is said below, a deep level stays put while those edges move, so its depth changes by that edge's shift.", "With r²SCAN, VASP also relaxed the states that are stable or nearly so in a larger supercell, of 96 atoms whose images lie 13.9 Å apart, and corrected them likewise. That changed their energies by 0.00 eV at +2, −0.05 eV at +1, −0.11 eV at 0, −0.18 eV at −1 and −0.16 eV at −2. The results include those changes, while the structures and the relaxation that follows a capture are the first cell's. Any other charge takes the change of the nearest one that was repeated. Counting from the valence-band top, the first cell alone gave (+2/+1) at 0.33 eV; (+1/0) at 0.79 eV; (0/−1) at 1.39 eV; (−1/−2) at 2.04 eV. A still larger cell might move the formation energy by up to as much again, either way.", "At a charge of 0, it has 4 P at 2.31 Å, where Al had 4 P at 2.39 Å. At a charge of −1, with one unpaired electron and 65% of the atoms' spin on one Ir, it has 4 P at 2.32 Å, where Al had 4 P at 2.39 Å. At a charge of +1, with one unpaired electron and 54% of the atoms' spin on one Ir, it has 4 P at 2.30 Å, where Al had 4 P at 2.39 Å. At a charge of +2, it has 4 P at 2.27 Å, where Al had 4 P at 2.39 Å. At a charge of −2, with two unpaired electrons and 65% of the atoms' spin on one Ir, it has 4 P at 2.33 Å, where Al had 4 P at 2.39 Å.", "These energies put the crystal 14 meV per atom above its competing phases of other formulas, which is within the functional's error, so it is taken as level with them, which narrows the chemical potentials' range or fixes them.", "At a charge of −1 the defect can capture a hole from the valence-band top, which frees 1.32 eV. The atoms then move, by 1.6 amu^½ Å in mass-weighted distance, and give 0.17 eV to phonons, so the emission peaks at 1.15 eV. Of that relaxation, 0.05 eV is the correction for the cell's size, mostly for the ions' polarisation beyond it. The motion and its forces are only those within the cell. By the forces that set off that motion, the phonons' mean energy is 36 meV, and so the Huang–Rhys factor is 4.7. That makes the band 0.18 eV wide at half its height in the cold, and 0.24 eV at 300 K. The two states' parabolas cross 1.9 eV up, which is the classical barrier to capture without light. Any error in HSE06's gap passes into these energies. Stiff modes rule the phonons' mean energy, so the Huang–Rhys factor is a lower bound. This isn't the light of a transition within Ir's own d or f shells, which wasn't calculated. In our tests of an earlier version of this method in GaN, emission peaks were 0.15 to 0.9 eV too low, or 4 to 26% of its gap.", "Where Ir has a partly filled d or f shell, its levels are less sure, since r²SCAN misplaces such a shell. The spin isn't settled, since in the first supercell, with two unpaired electrons the charge of 0 lies only about 0.05 eV higher than with none; and with three unpaired electrons the charge of −1 lies only about 0.09 eV higher than with one; and with no unpaired electrons the charge of −2 lies only about 0.07 eV higher than with two. That near the valence-band top, and at so high a charge, (+2/+1) may not lie in the gap at all, given the error of the correction for the cell's size. That near the conduction-band bottom, and at so high a charge, (−1/−2) may not lie in the gap at all, given the error of the correction for the cell's size. No sure result came of the search for a distortion that traps a hole at a charge of 0, so a lower state at a charge of +1 may have been missed.", "With the Fermi level at the valence-band top, the formation energy is 3.67 eV at a charge of +4 and 11.95 eV at −4. By these runs those charges are never stable, and in a larger cell the defect may not keep them.", "At a charge of +3, where it isn't stable, the last carriers may be the band's own, which only so small a cell holds near the defect.", "The chemical potentials rest on energies at 0 K in r²SCAN, by our DFT code, of the elements, the host and any competing phases, each relaxed within its symmetry and searched for lower magnetic states in small cells. Those phases were picked from lists of known and predicted crystals by earlier calculations and learned potentials' estimates, so one may have been missed. Unmeasured cells that seem to be only the host with a little of the guest weren't counted."], "on HSE06": ["Our DFT code then relaxed the perfect cell and twelve of the defect's structures in HSE06, on the same lattice. The perfect cell's atoms hardly moved. The valence-band top and the gap of 2.27 eV are HSE06's by our DFT code for the crystal's own cell, whose atoms were relaxed likewise, but on a k-mesh and with its symmetry kept. That hardly changed the gap.", "At each structure's end our DFT code searched for a lower electronic state, with the net spin free. The atoms were held in that search, so it can miss a state that is lower only once they have moved. For the states that count it found none more than 0.03 eV lower.", "With r²SCAN, VASP also relaxed the states that are stable or nearly so in a larger supercell, of 96 atoms whose images lie 13.9 Å apart, and corrected them likewise. That changed their energies by 0.00 eV at +2, −0.05 eV at +1, −0.11 eV at 0, −0.18 eV at −1 and −0.16 eV at −2. HSE06 wasn't run in that cell, and its energies at those charges are given the same changes. Any other charge takes the change of the nearest one that was repeated.", "As the Fermi level rises through the gap, the defect's charge goes from +2 to +1, then 0, then −1, then −2. (+2/+1) lies 0.16 eV above the valence-band top and 2.10 eV below the conduction-band bottom. (+1/0) lies 0.60 eV above the valence-band top and 1.66 eV below the conduction-band bottom. (0/−1) lies 1.26 eV above the valence-band top and 1.01 eV below the conduction-band bottom. (−1/−2) lies 2.05 eV above the valence-band top and 0.21 eV below the conduction-band bottom.", "Counting from the valence-band top, the study from r²SCAN's energies, in the same gap, has (+2/+1) at 0.28 eV; (+1/0) at 0.74 eV; (0/−1) at 1.32 eV; (−1/−2) at 2.05 eV.", "At a charge of 0, it has 4 P at 2.30 Å, where Al had 4 P at 2.39 Å. At a charge of +1, with one unpaired electron and 37% of the atoms' spin on one Ir, it has 4 P at 2.29 Å, where Al had 4 P at 2.39 Å. At a charge of −1, with one unpaired electron and 49% of the atoms' spin on one Ir, it has 4 P at 2.32 Å, where Al had 4 P at 2.39 Å. At a charge of +2, it has 4 P at 2.27 Å, where Al had 4 P at 2.39 Å. At a charge of −2, with two unpaired electrons and 47% of the atoms' spin on one Ir, it has 4 P at 2.33 Å, where Al had 4 P at 2.39 Å.", "The defect's own relaxation in HSE06 gained 0.02 eV at +4, 0.02 eV at +3, 0.01 eV at +2, 0.01 eV at +1, 0.01 eV at 0, 0.01 eV at −1, 0.01 eV at −2, 0.01 eV at −3 and 0.01 eV at −4.", "At a charge of −1 the defect can capture a hole from the valence-band top, which frees 1.26 eV. The atoms then move, by 1.8 amu^½ Å in mass-weighted distance, and give 0.19 eV to phonons, so the emission peaks at 1.06 eV. Of that relaxation, 0.05 eV is the correction for the cell's size, mostly for the ions' polarisation beyond it. The motion and its forces are only those within the cell. By the forces that set off that motion, the phonons' mean energy is 36 meV, and so the Huang–Rhys factor is 5.4. That makes the band 0.20 eV wide at half its height in the cold, and 0.25 eV at 300 K. The two states' parabolas cross 1.5 eV up, which is the classical barrier to capture without light. Any error in HSE06's gap passes into these energies. Stiff modes rule the phonons' mean energy, so the Huang–Rhys factor is a lower bound. This isn't the light of a transition within Ir's own d or f shells, which wasn't calculated. This hybrid's light, as it's calculated here, wasn't checked against measurement.", "Where Ir has a partly filled d or f shell, its levels are less sure, since its starting structures and spins come from semilocal functionals, and a hybrid too can misplace such a shell. That near the valence-band top, and at so high a charge, (+2/+1) may not lie in the gap at all, given the error of the correction for the cell's size. That near the conduction-band bottom, and at so high a charge, (−1/−2) may not lie in the gap at all, given the error of the correction for the cell's size. No sure result came of the search for a distortion that traps a hole at a charge of 0, so a lower state at a charge of +1 may have been missed."], "on DD-RSH-CAM": ["Our DFT code then relaxed the perfect cell and twelve of the defect's structures in DD-RSH-CAM, on the same lattice. The perfect cell's atoms moved by up to 0.01 Å, which gained 0.00 eV, and the defect's structures were given the same moves beforehand. The valence-band top and the gap of 2.38 eV are DD-RSH-CAM's by our DFT code for the crystal's own cell, whose atoms were relaxed likewise, but on a k-mesh and with its symmetry kept. That hardly changed the gap. DD-RSH-CAM's share of exact exchange falls from 100% at short range to 12% at long range, which is the inverse of the crystal's electronic permittivity, and is half way between at 0.4 Å.", "At each structure's end our DFT code searched for a lower electronic state, with the net spin free. The atoms were held in that search, so it can miss a state that is lower only once they have moved. For the states that count it found none more than 0.03 eV lower.", "With r²SCAN, VASP also relaxed the states that are stable or nearly so in a larger supercell, of 96 atoms whose images lie 13.9 Å apart, and corrected them likewise. That changed their energies by 0.00 eV at +2, −0.05 eV at +1, −0.11 eV at 0, −0.18 eV at −1 and −0.16 eV at −2. DD-RSH-CAM wasn't run in that cell, and its energies at those charges are given the same changes. Any other charge takes the change of the nearest one that was repeated.", "As the Fermi level rises through the gap, the defect's charge goes from +2 to +1, then 0, then −1, then −2. (+2/+1) lies 0.22 eV above the valence-band top and 2.15 eV below the conduction-band bottom. (+1/0) lies 0.66 eV above the valence-band top and 1.72 eV below the conduction-band bottom. (0/−1) lies 1.32 eV above the valence-band top and 1.05 eV below the conduction-band bottom. (−1/−2) lies 2.11 eV above the valence-band top and 0.27 eV below the conduction-band bottom.", "Counting from the valence-band top, the study from r²SCAN's energies, in HSE06's gap of 2.3 eV, has (+2/+1) at 0.28 eV; (+1/0) at 0.74 eV; (0/−1) at 1.32 eV; (−1/−2) at 2.05 eV. That puts (+2/+1) 1.99 eV, (+1/0) 1.53 eV, (0/−1) 0.95 eV and (−1/−2) 0.21 eV below HSE06's conduction-band bottom.", "At a charge of 0, it has 4 P at 2.30 Å, where Al had 4 P at 2.39 Å. At a charge of +1, with one unpaired electron and 39% of the atoms' spin on one Ir, it has 4 P at 2.29 Å, where Al had 4 P at 2.39 Å. At a charge of −1, with one unpaired electron and 52% of the atoms' spin on one Ir, it has 4 P at 2.32 Å, where Al had 4 P at 2.39 Å. At a charge of +2, it has 4 P at 2.26 Å, where Al had 4 P at 2.39 Å. At a charge of −2, with two unpaired electrons and 50% of the atoms' spin on one Ir, it has 4 P at 2.31 to 2.34 Å, where Al had 4 P at 2.39 Å.", "The defect's own relaxation in DD-RSH-CAM gained 0.02 eV at +4, 0.01 eV at +3, 0.01 eV at +2, 0.01 eV at +1, 0.01 eV at 0, 0.01 eV at −1, 0.01 eV at −2, 0.01 eV at −3 and 0.01 eV at −4.", "At a charge of −1 the defect can capture a hole from the valence-band top, which frees 1.32 eV. The atoms then move, by 1.8 amu^½ Å in mass-weighted distance, and give 0.20 eV to phonons, so the emission peaks at 1.12 eV. Of that relaxation, 0.05 eV is the correction for the cell's size, mostly for the ions' polarisation beyond it. The motion and its forces are only those within the cell. By the forces that set off that motion, the phonons' mean energy is 37 meV, and so the Huang–Rhys factor is 5.5. That makes the band 0.20 eV wide at half its height in the cold, and 0.26 eV at 300 K. The two states' parabolas cross 1.5 eV up, which is the classical barrier to capture without light. Any error in DD-RSH-CAM's gap passes into these energies. Stiff modes rule the phonons' mean energy, so the Huang–Rhys factor is a lower bound. This isn't the light of a transition within Ir's own d or f shells, which wasn't calculated. This hybrid's light, as it's calculated here, wasn't checked against measurement.", "Where Ir has a partly filled d or f shell, its levels are less sure, since its starting structures and spins come from semilocal functionals, and a hybrid too can misplace such a shell. That near the valence-band top, and at so high a charge, (+2/+1) may not lie in the gap at all, given the error of the correction for the cell's size. That near the conduction-band bottom, and at so high a charge, (−1/−2) may not lie in the gap at all, given the error of the correction for the cell's size. No sure result came of the search for a distortion that traps a hole at a charge of 0, so a lower state at a charge of +1 may have been missed."]}, "run_times": ["HSE06 single point, with a search for lower states, in our DFT code, 2 runs (48 atoms): 178 to 230 s each on 8 vCPUs (Intel Xeon).", "HSE06 relaxation, with a search for lower states, in our DFT code, 13 runs (48 atoms): 47 to 558 s each on 8 vCPUs (AMD EPYC, Intel Xeon).", "HSE06 band edges of the host in our DFT code, 2 runs (4 atoms): 12 to 17 s each on 16 vCPUs (Intel Xeon).", "HSE06 relaxation of the host's own cell in our DFT code (4 atoms): 10 s on 8 vCPUs (Intel Xeon).", "DD-RSH-CAM single point, with a search for lower states, in our DFT code, 2 runs (48 atoms): 170 to 286 s each on 8 vCPUs (Intel Xeon).", "DD-RSH-CAM relaxation, with a search for lower states, in our DFT code, 13 runs (48 atoms): 112 to 1,223 s each on 8 vCPUs (AMD EPYC, Intel Xeon).", "DD-RSH-CAM band edges of the host in our DFT code, 2 runs (4 atoms): 14 to 15 s each on 16 vCPUs (Intel Xeon).", "DD-RSH-CAM relaxation of the host's own cell in our DFT code (4 atoms): 28 s on 8 vCPUs (Intel Xeon).", "HSE06 single point of a reference in our DFT code, 2 runs (1 atoms): 9 to 16 s each on 8 vCPUs (AMD EPYC).", "r²SCAN single point, with a search for lower states, in our DFT code, 6 runs (48 atoms): 31 to 192 s each on 8 vCPUs (AMD EPYC, Intel Xeon).", "r²SCAN single point of a reference in our DFT code, 2 runs (1 atoms): 3 to 5 s each on 8 vCPUs (AMD EPYC).", "G₀W₀ of the host in our DFT code (4 atoms): 6 s on 16 vCPUs (AMD EPYC).", "G₀W₀ of a doped supercell in our DFT code, 2 runs (48 atoms): 58 to 68 s each on 16 vCPUs (AMD EPYC)."]}